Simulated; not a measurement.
{"formula": "Ta2Nb5Al", "space_group": "I4/mmm", "property": "electric field gradients and quadrupole couplings", "method": {"name": "r²SCAN", "program": "dft", "known_error": "In our tests on 74 crystals, 83 quadrupole couplings of various elements lay typically 10% from the measured ones, and within 25% four times in five, though small ones can be far off."}, "notes": ["The gradients are for atoms at rest. Vzz is the tensor's principal value of largest size. A coupling is the size of eQVzz/h, for the isotope's tabulated quadrupole moment Q (Stone, IAEA, INDC(NDS)-0833, 2021). A site's number counts its element's sites in the structure's order.", "Spin–orbit coupling is left out, which can move the gradients at and beside Ta. In our tests it moved some heavy elements' by next to nothing, and Bi's in Bi₂Se₃ by over half."], "caution": "Some of these results are doubtful; see the notes after them.", "structure": {"cell": {"a": 4.662, "c": 13.136}, "sites": [["Ta", "4e", 0, 0, 0.2502], ["Nb", "2a", 0, 0, 0], ["Nb", "8g", 0, 0.5, 0.126], ["Al", "2b", 0, 0, 0.5]], "relaxed_in": "r²SCAN", "starting_structure": "a calculated one from the Alexandria database"}, "values": {"sites": {"Ta": {"Vzz_1e21_V_per_m2": 6.01, "asymmetry": 0.0, "isotope": "181Ta", "quadrupole_coupling_size_MHz": 460, "highest_NQR_line_MHz": 98.7}, "Nb1": {"Vzz_1e21_V_per_m2": -6.73, "asymmetry": 0.0, "isotope": "93Nb", "quadrupole_coupling_size_MHz": 52.1, "highest_NQR_line_MHz": 8.68}, "Nb2": {"Vzz_1e21_V_per_m2": -0.99, "asymmetry": 0.41, "isotope": "93Nb", "quadrupole_coupling_size_MHz": 7.68, "highest_NQR_line_MHz": 1.26}, "Al": {"Vzz_1e21_V_per_m2": 0.25, "asymmetry": 0.0, "Vzz_axis": "along c", "isotope": "27Al", "quadrupole_coupling_size_MHz": 0.89, "highest_NQR_line_MHz": 0.267}}}, "ground_state": {"method": "r²SCAN", "program": "dft", "energy_above_hull_meV_per_atom": 79, "magnetic_order": "none"}, "notes_on_the_results": {"notes": ["By Löwdin's projections, Al's p orbital along the axis of Vzz holds 0.83 electrons, and the two across it 0.82 each on average. These counts move charge from anions to cations, so they compare only between sites with like neighbours, and to about 0.03 electron. In our tests an imbalance of under 0.2 electron followed the gradient poorly.", "At Ta, Nb1 and Nb2, a coarser mesh of k-points may change the gradient by up to a quarter, or by 0.04 × 10²¹ V/m² where it is small."]}, "run_times": {"this_property": ["r²SCAN single point with electric field gradients (8 atoms, 3,087 k-points): 16 s on 16 vCPUs (Intel Xeon).", "r²SCAN single point with electric field gradients (8 atoms, 1,600 k-points): 37 s on 4 vCPUs (Intel Xeon).", "r²SCAN single point (8 atoms, 800 k-points): 23 s on 4 vCPUs (Intel Xeon).", "Together these used 8.3 vCPU-minutes."]}}